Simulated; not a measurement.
{"formula": "Ba4Si23", "space_group": "Pm-3n", "property": "dilute substitutional solute", "of": {"solute": "As"}, "method": {"name": "r²SCAN supercell, relaxed in a fixed cell and corrected for its strain", "program": "dft", "known_error": "In pure non-magnetic metals, plain r²SCAN missed 22 measured heats of solution by 0.13 eV on average and up to 0.5, 32 changes of volume by 0.6 Å³ and up to 3.8, with transition metals' the worst, and 18 bindings with a vacancy by 0.07 eV and up to 0.2, and all three heats at saturation were 0.3 to 0.7 eV too high; no compound was checked."}, "notes": ["One atom of As took the place of one of Ba or Si in a supercell of 54 atoms that repeats every 10.4 Å, and the atoms were relaxed in the fixed cell. Each of five unlike sites was calculated.", "An element's sites are numbered in the order in which the structure lists them.", "The remaining notes are on the crystal's structure and ground state.", "The measured crystal that matches it was made under high pressure, and may be only metastable at normal pressure."], "structure": {"cell": {"a": 10.354}, "sites": [["Ba", "2a", 0, 0, 0], ["Ba", "6c", 0.25, 0, 0.5], ["Si", "6d", 0.25, 0.5, 0], ["Si", "16i", 0.1854, 0.1854, 0.1854], ["Si", "24k", 0, 0.1211, 0.3065]], "relaxed_in": "r²SCAN", "starting_structure": "a measured one from the Crystallography Open Database"}, "values": {"replaces": "Ba", "site": ["Ba", "2a", 0, 0, 0], "heat_of_solution_from_its_element_eV": -0.67, "chemical_potential_of_the_replaced_atom_for_that_heat_from_its_element_eV": -1.37, "heat_of_solution_at_saturation_eV": 0.76, "change_of_volume_Å3_per_solute_atom": -11.4}, "ground_state": {"method": "r²SCAN", "program": "dft", "energy_above_hull_meV_per_atom": 71, "magnetic_order": "none"}, "notes_on_the_results": {"notes": ["Its heat of solution on Ba1 is −0.67 eV, counted from black As (space group Cmce, not its usual form), so dissolving it gives off heat. By these energies the host lies above a mixture of other phases, and so can't grow in equilibrium. The conditions that those would set stand in for its growth, with a chemical potential, counted from the element at 0 K, of −1.37 eV for Ba. The heat would be −0.12 eV on Si3, 0.28 eV on Si1, 0.33 eV on Ba2 and 0.50 eV on Si2. At saturation the heat on Ba1 is 0.76 eV, with chemical potentials, counted from the elements at 0 K, of −1.43 eV for As and −1.37 eV for Ba, in equilibrium with elemental Si, solid BaSi₂ from the Materials Project and solid Ba₂SiAs₂ (structure by analogy). That heat depends on how stable solid Ba₂SiAs₂ really is, for which only a predicted structure was used. The higher the heat at saturation, the less dissolves. The host lies 71 meV per atom above its competing phases of other formulas, and is taken as level with them for the chemical potentials, which is a convention: setting them by the host and some of those phases could move a heat by many times that much.", "With the As on Ba1, relaxing moves the nearest atoms: 20 Si by 0.06 Å inwards on average. The As stays on the site, and as nearest neighbours has 20 Si at 3.25 to 3.37 Å. By the cell's stress and the host's bulk modulus, each atom of As would shrink the crystal by 11.4 Å³, or 55% of a mean atom's volume. For the fixed cell's strain, 0.02 eV has been taken off its energy there. This state has no moments, and no run started with one on the solute.", "On Si3 the As would change the volume by +11.5 Å³, and has 4 Si at 2.44 to 3.33 Å. On Si1 it would change the volume by +11.0 Å³, ends 0.50 Å off the site, and has 3 Si at 2.39 to 2.53 Å. On Ba2 it would change the volume by +0.6 Å³, and has 24 Si at 2.43 to 4.26 Å. On Si2 it would change the volume by +3.5 Å³, and has 4 Si at 2.37 to 2.52 Å.", "No site between the atoms was calculated. Each cell was relaxed again after the As had been pushed 0.3 Å off its place, so that no symmetry could hold it. That lowered the cell's energy by 0.10 eV for the lone As on Si1 and 0.39 eV for the lone As on Ba2, and the results above are for those forms. A lower form may still have been missed. Zero-point motion and the entropy of vibrations are left out."]}, "run_times": {"this_property": ["Choice of a supercell: 2 s on 16 vCPUs (AMD EPYC).", "r²SCAN single point, 10 runs (54 atoms, 128 k-points): 19 s to 1.7 min each on 16 vCPUs, summing to 7.4 min.", "r²SCAN relaxation in a fixed cell, 17 runs (54 atoms, 3×3×3 k-mesh): from 8 s (4 steps) to 3.3 min (13 steps) on 16 vCPUs, summing to 11 min.", "Together these used 5.0 vCPU-hours.", "Its runs, timed or not, include those on the perfect crystal, but not any shared ones behind its elements' energies and its competing phases."]}}